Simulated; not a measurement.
{"formula": "W6PCl17", "space_group": "C2", "property": "a calculation that gave no result", "of": {"calculation": "the electrons' response", "settings": {"functional": "hse06"}}, "method": {"name": "the electrons' response in HSE06, for the crystal as relaxed in r²SCAN+U+rVV10 (U = 3 eV on W)", "program": "dft"}, "notes": ["The remaining notes are on the crystal's structure and ground state.", "The crystal's structure is within 0.1 Å of space group Imm2.", "The magnetic orders were compared without spin–orbit coupling, which is strong on W, and can change which is lowest.", "r²SCAN+U+rVV10 can choose the wrong magnetic order, or give one to a crystal that really has none.", "With a U, an order of the d orbitals can distort a crystal far more than it really does."], "caution": "The crystal's structure or ground state is in some doubt; see the notes after the results.", "structure": {"cell": {"a": 17.694, "b": 9.91, "c": 7.013, "beta": 113.08}, "sites": [["W", "4c", 0.0003, 0, 0.2308], ["W", "4c", 0.0871, 0.4127, 0.088], ["W", "4c", 0.1509, 0.1382, 0.1486], ["P", "2a", 0, 0.1921, 0], ["Cl", "2a", 0, 0.816, 0], ["Cl", "2b", 0, 0.1617, 0.5], ["Cl", "2b", 0, 0.8321, 0.5], ["Cl", "4c", 0.0005, 0.5162, 0.7531], ["Cl", "4c", 0.1477, 0.9683, 0.3961], ["Cl", "4c", 0.1479, 0.9699, 0.8978], ["Cl", "4c", 0.1682, 0.3054, 0.42], ["Cl", "4c", 0.1684, 0.3078, 0.9147], ["Cl", "4c", 0.1726, 0.6023, 0.1712], ["Cl", "4c", 0.2075, 0.6198, 0.7059]], "relaxed_in": "r²SCAN+U+rVV10 (U = 3 eV on W)", "starting_structure": "a calculated one from the Materials Project"}, "ground_state": {"method": "r²SCAN+U+rVV10", "program": "dft", "energy_above_hull_meV_per_atom": 137, "magnetic_order": "antiferromagnetic"}, "notes_on_the_results": {"notes": ["It was stopped before it finished.", "The remaining notes are on the crystal's structure and ground state.", "The crystal's relaxation began in space group Imm2 with 24 atoms in the primitive cell, and didn't keep that symmetry.", "The lowest calculated mixture of competing phases rests on the fitted energy of W, with which that metal's compounds are usually off by 0.1 eV for each of its atoms, and seldom by over 0.3. Alloys and other metal-rich compounds of W are left out in r²SCAN+U+rVV10, and one of them might lower the mixture.", "A U works against bonds between atoms of Mo or W, and favours moments in their place. In this crystal, atoms of Mo or W have moments, and their polyhedra share edges or faces. Not all such neighbours really bond. But if these do, their moments, their couplings and the gap may be false, and a form with shorter bonds may be more stable.", "The gap in r²SCAN+U+rVV10 may be too narrow, but a U on Mo or W can also open a gap in a crystal that is really a metal."]}, "run_times": {"this_calculation": ["HSE06 single point, unfinished (48 atoms, 12 k-points, spin-polarised): 20 h on 16 vCPUs (AMD EPYC)."]}}